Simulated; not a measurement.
{"formula": "Sr4CoRuO8", "space_group": "Cmmm", "property": "orbital make-up of the electronic states", "method": {"name": "r²SCAN+U (U = 2.3 eV on Co), with Löwdin's projections of the states", "program": "our DFT code", "known_error": "In our tests on eleven compounds of Cr to Ni, VASP's U, which acts on other orbitals than our DFT code's, gave the d states 1 to 9 points more of the valence edge, in one made the lowest empty state another band's, and moved the d states' centre up by up to 0.4 eV and the anion's p down by up to 0.6 in the five where those were compared, while another choice of orbitals often changes a share by 10 to 60% of itself."}, "notes": ["Our DFT code projects the states on free atoms' orbitals, made orthogonal by Löwdin's method, and our own script averages over energy, so counts and shares are approximate.", "A shell's centre is the mean energy of the middle 80% of its filled states, over all its element's atoms, and its marks are the means around their 10% and 90% points. Its count includes its share of the bonds, so a formally empty shell has one too.", "What a shell has below the lowest energy that is counted, as in the 2s bands of N, O and F, is left out, so its count can be short.", "Energies are from the valence-band top, and states are counted down to −12 eV. A shell may have gaps between its marks, so its centre is a mean and needn't be a level. Weight in a distant band can pull a mark far out, and the centre too.", "The U lowers the filled states of the shell that it acts on and raises the empty ones, so these figures depend on its size.", "The shares of the highest filled and the lowest empty state are means over any states that are degenerate with them. Those within 0.3 eV can differ, since a flatter band nearby can outweigh that state.", "The rest of the states lies in shells that aren't named, such as most elements' outer s, or in no orbital, as between the atoms. Most metals' empty p shells aren't projected on, so their neighbours' counts and shares take in part of that weight.", "The empty d shell of Sr is projected on for the shares, and not for the counts.", "The d shell of Sr is wide enough to take in part of the neighbours' states, so its weight in the filled states can be too high.", "The remaining notes are on the crystal's structure and ground state.", "r²SCAN+U can choose the wrong magnetic order, or give one to a crystal that really has none."], "caution": "The crystal's structure or ground state is in some doubt; see the notes after the results.", "values": {"filled_shells": {"Co 3d": {"electrons_per_atom": 6.8, "centre_eV": -5.07, "lower_mark_eV": -7.0, "upper_mark_eV": -1.5}, "Ru 4d": {"electrons_per_atom": 5.6, "centre_eV": -4.24, "lower_mark_eV": -6.2, "upper_mark_eV": -0.4}, "O 2p": {"electrons_per_atom": 5.2, "centre_eV": -2.51, "lower_mark_eV": -5.3, "upper_mark_eV": -0.9}}, "shares_within_0.3_eV_of_the_valence_band_top_percent": {"O 2p": 58, "Ru 4d": 33, "Sr 4d": 4, "Co 3d": 3, "the rest": 3}, "shares_within_0.3_eV_of_the_conduction_band_bottom_percent": {"Co 3d": 39, "Ru 4d": 31, "O 2p": 25, "Sr 4d": 4, "the rest": 2}, "shares_of_the_highest_filled_state_percent": {"O 2p": 53, "Ru 4d": 42, "Sr 4d": 4, "the rest": 1}, "shares_of_the_lowest_empty_state_percent": {"Co 3d": 43, "O 2p": 26, "Ru 4d": 26, "Sr 4d": 3, "the rest": 2}}, "structure": {"cell": {"a": 5.569, "b": 12.38, "c": 5.567}, "sites": [["Sr", "4i", 0, 0.357, 0], ["Sr", "4j", 0, 0.1415, 0.5], ["Co", "2a", 0, 0, 0], ["Ru", "2c", 0.5, 0, 0.5], ["O", "4i", 0, 0.1567, 0], ["O", "4j", 0, 0.3391, 0.5], ["O", "8o", 0.2553, 0, 0.2553]], "relaxed_in": "r²SCAN+U (U = 2.3 eV on Co)", "starting_structure": "a guess, made by putting other elements into another crystal's structure, and relaxing or resizing it with learned potentials"}, "ground_state": {"method": "r²SCAN+U", "program": "our DFT code", "energy_above_hull_meV_per_atom": 0, "magnetic_order": "antiferromagnetic", "kind_of_order_is_decided_in_this_method": false}, "notes_on_the_results": {"notes": ["The remaining notes are on the crystal's structure and ground state.", "The electrons with a U may settle in several states, and this is the lowest that a search found in this cell.", "The crystal has moments on Ru, which has no U, and in our tests on such compounds the gap in r²SCAN+U was typically a third of HSE06's.", "The ground state leaves out spin–orbit coupling, which is strong on Ru, and can change or remove the moments, and with them the order and any gap."]}, "run_times": {"this_property": ["Our DFT code, r²SCAN+U single point with density of states, 2 runs (28 atoms, 75 k-points, 500-point k-mesh for the density of states, spin-polarised): 1.8 to 2.2 min each on 16 vCPUs (AMD EPYC).", "Of these, the runs added for the analysis of the shells (methods run: r²SCAN+U) used 35 vCPU-minutes.", "Of these, the runs added for the analysis of the band edges (methods run: r²SCAN+U) used 29 vCPU-minutes.", "A calculation may also rest on runs that weren't added for it."]}}